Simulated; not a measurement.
{"formula": "LiSr2NH2", "space_group": "Pnma", "property": "Seebeck coefficient against doping and temperature", "of": {"carriers": "electrons"}, "method": {"name": "Boltzmann equation at a constant relaxation time, on r²SCAN's bands with spin–orbit coupling", "program": "The DFT code and BoltzTraP2 26.3.1", "known_error": "In our only tests with gaps over 1 eV in r²SCAN, on three oxides and TiCoSb, whose gaps reach 2.2 eV, it fell short of all 14 measured coefficients, typically by a third. Our checks add no k-points between the lines that a note describes, so a value can occasionally be off by several times what they show, above all where many bands cross near an edge, as in a supercell."}, "notes": ["Each mass is that of one parabolic band with as many electrons and the same conductivity or Seebeck coefficient.", "While one sign of carrier conducts, the coefficient depends on how the relaxation time changes with energy, and not on its length. The second set of values has scattering in proportion to the density of states, which in doped crystals missed measurements by more, nearly always falling short, and sometimes had the wrong sign.", "Doping only moves the Fermi level in the static crystal's bands, which is crude at 10²¹ per cm³. Phonon drag and polarons are left out, and whether the crystal can be so doped or so heated isn't calculated.", "The remaining notes are on the crystal's structure and ground state.", "The gap in r²SCAN is typically 20 to 30% too narrow, by our tests."], "caution": "Some of these results are doubtful; see the notes after them.", "values": {"net_doping_per_cm3": [1e+18, 1e+19, 1e+20, 1e+21], "seebeck_coefficient_microvolt_per_K": {"300 K": [-637, -439, -245, -91], "600 K": [-733, -535, -338, -160], "900 K": [-782, -584, -387, -196]}, "seebeck_coefficient_with_scattering_by_density_of_states_microvolt_per_K": {"300 K": [-592, -395, -208, -43], "600 K": [-678, -480, -283, -103], "900 K": [-730, -531, -334, -149]}, "seebeck_coefficient_by_axis_microvolt_per_K": {"a": {"300 K": [-637, -439, -245, -81], "600 K": [-723, -525, -328, -147], "900 K": [-769, -571, -373, -182]}, "b": {"300 K": [-644, -447, -254, -117], "600 K": [-762, -564, -368, -189], "900 K": [-810, -613, -415, -221]}, "c": {"300 K": [null, null, null, null], "600 K": [null, null, null, null], "900 K": [null, null, null, null]}}, "conductivity_over_relaxation_time_1e18_per_ohm_m_s": {"300 K": [0.014, 0.14, 1.4, 13], "600 K": [0.013, 0.13, 1.3, 13], "900 K": [0.012, 0.12, 1.2, 12]}, "conductivity_over_relaxation_time_by_axis_1e18_per_ohm_m_s": {"a": {"300 K": [0.033, 0.33, 3.3, 30], "600 K": [0.03, 0.3, 2.9, 27], "900 K": [0.026, 0.26, 2.6, 24]}, "b": {"300 K": [0.0086, 0.086, 0.85, 8.9], "600 K": [0.0092, 0.093, 0.93, 10], "900 K": [0.0098, 0.098, 0.99, 10]}, "c": {"300 K": [null, null, null, null], "600 K": [null, null, null, null], "900 K": [null, null, null, null]}}, "undoped_seebeck_coefficient_microvolt_per_K": {"900 K": -756}, "undoped_seebeck_coefficient_with_scattering_by_density_of_states_microvolt_per_K": {"900 K": -999}, "undoped_seebeck_coefficient_by_axis_microvolt_per_K": {"a": {"900 K": -969}, "b": {"900 K": -369}, "c": {"900 K": null}}, "undoped_conductivity_over_relaxation_time_1e18_per_ohm_m_s": {"900 K": 0.00035}, "undoped_conductivity_over_relaxation_time_by_axis_1e18_per_ohm_m_s": {"a": {"900 K": 0.00067}, "b": {"900 K": 0.00036}, "c": {"900 K": null}}, "undoped_carriers_of_each_sign_per_cm3": {"900 K": 2.5e+16}, "fermi_level_above_the_conduction_band_bottom_eV": {"300 K": [-0.13, -0.06, 0.0, 0.11], "600 K": [-0.31, -0.19, -0.07, 0.09], "900 K": [-0.52, -0.34, -0.16, 0.05]}, "conductivity_mass_in_electron_masses": {"300 K": [2.0, 2.0, 2.0, 2.2], "600 K": [2.1, 2.1, 2.1, 2.2], "900 K": [2.3, 2.3, 2.3, 2.4]}, "seebeck_mass_in_electron_masses": {"300 K": [3.0, 3.0, 3.0, 3.2], "600 K": [3.2, 3.2, 3.2, 3.4], "900 K": [3.1, 3.1, 3.1, 3.1]}, "highest_power_factor_over_relaxation_time_1e10_W_per_m_K2_s": {"300 K": 11, "600 K": 32, "900 K": 45}, "doping_at_that_power_factor_per_cm3": {"300 K": 1e+21, "600 K": 1e+21, "900 K": 1e+21}, "seebeck_coefficient_at_that_power_factor_microvolt_per_K": {"300 K": -91, "600 K": -160, "900 K": -196}, "with_a_coefficient_of_at_least_100_microvolt_per_K": {"highest_power_factor_over_relaxation_time_1e10_W_per_m_K2_s": {"300 K": 11}, "doping_at_that_power_factor_per_cm3": {"300 K": 4e+20}, "seebeck_coefficient_at_that_power_factor_microvolt_per_K": {"300 K": -140}}, "gap_of_these_bands_eV": 1.8}, "structure": {"cell": {"a": 7.23, "b": 3.797, "c": 14.646}, "sites": [["Li", "4c", 0.1199, 0.25, 0.2264], ["Sr", "4c", 0.1181, 0.25, 0.916], ["Sr", "4c", 0.1403, 0.25, 0.6043], ["N", "4c", 0.1278, 0.25, 0.0951], ["H", "4c", 0.1149, 0.25, 0.4308], ["H", "4c", 0.3575, 0.25, 0.7722]], "relaxed_in": "r²SCAN", "starting_structure": "a calculated one from the Materials Project"}, "ground_state": {"method": "r²SCAN", "program": "dft", "energy_above_hull_meV_per_atom": 46, "magnetic_order": "none"}, "notes_on_the_results": {"notes": ["The bands have a gap of 1.80 eV, against a gap of 1.80 eV without spin–orbit coupling.", "The sums count the calculated bands' states within 1.2 eV of the band edges, with BoltzTraP2's limit on the Fermi function's argument (fd._FD_XMAX) set to 60. For the second set, our script finds the mean squared velocity at each energy in bins of 0.005 meV, on up to eight randomly shifted k-meshes.", "BoltzTraP2 interpolated the bands from 450 k-points that symmetry leaves distinct, and misses further points near the edges by about 1 meV. The crystal's lattice planes lie up to 14.6 Å apart, so each k-point near a band edge was put on a line of 16 across the zone, at right angles to those planes. As a check, the sums were repeated with lines of half as many, and with a Fourier series that is smoother from one line to the next, each time with other random shifts. That changes the given tables of Seebeck coefficients and conductivities by 3% or less, with a coefficient's size taken as at least 86 μV/K and at most 500. Any that it changes by over 5%, or doesn't give, is null, as is an axis's coefficient wherever its conductivity is. So is any mass or power factor that rests on one, or itself changes by over 10%, or whose best doping isn't settled.", "The undoped values hang on the gap, and the coefficient above all on the assumption that electrons and holes have the same relaxation time. At 900 K they hold only for a perfect crystal, since a real one's defects can outnumber so few carriers. At 300 and 600 K so few carriers cross the gap that they aren't given.", "The values without an axis are for grains of all orientations side by side. It can conduct under 5% as well along c as it does at best, so the coefficient there is of little use.", "The highest power factor is sought among the dopings of 10¹⁷ to 10²¹ per cm³ that give the coefficient the carriers' own sign, and leave the Fermi level within 0.5 eV of the gap. At 300, 600 and 900 K it is still rising at one of those limits. At 300 K its coefficient is under 100 μV/K in size, so the carriers' own conduction of heat would leave a poor thermoelectric."]}, "run_times": {"this_property": ["r²SCAN+SOC single point with band energies, 3 runs (24 atoms, 24 k-points): from 11 s (bands at 4 k-points) to 43 s (bands at 114 k-points) on 16 vCPUs (AMD EPYC), summing to 77 s.", "r²SCAN+SOC single point with band energies, 2 runs (24 atoms, 24 k-points, bands at 175 k-points): 2.4 to 12 min each on 16 vCPUs (Intel Xeon).", "BoltzTraP2, band interpolation and Boltzmann transport, 3 runs (24 atoms, 16 bands): from 17 s (249 irreducible k-points) to 40 s (450 irreducible k-points) on 4 vCPUs (AMD EPYC), summing to 77 s.", "Together these used 4.2 vCPU-hours."]}}